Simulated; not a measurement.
{"formula": "La4Au", "space_group": "I4/mmm", "property": "Bader charges", "method": {"name": "r²SCAN, with Bader's analysis of the density", "program": "our DFT code", "known_error": "In our tests on over 100 crystals, our DFT code's and VASP's mean charges of an element differed by 0.01 e in the median, and by about 0.3 e at most, in perchlorates, where our DFT code's match a calculation with all the electrons."}, "notes": ["Sites are numbered by element in the order of the structure's list, and are given only where an element's atoms differ by 0.05 e or more.", "A Bader charge is not an oxidation state: in a salt it's usually smaller, and in an alloy it also counts how the atoms share the space.", "Our own script averages the atoms' charges, and gives any maximum of the density on a bond between two like atoms of a non-metal or metalloid to those atoms.", "Electrons between the atoms, as in an electride, count as an atom's unless the density has a maximum there.", "The values leave out spin–orbit coupling.", "The remaining notes are on the crystal's structure and ground state.", "r²SCAN can give a metal moments that are too large, or that the real one lacks, and can choose the wrong order."], "values": {"mean_charges_e": {"La": 0.42, "Au": -1.66}, "charges_of_unlike_sites_e": {"La1": 0.01, "La2": 0.82}, "mean_basin_volumes_Å3": {"La": 34.1, "Au": 33.3}}, "structure": {"cell": {"a": 3.812, "c": 23.338}, "sites": [["La", "4e", 0, 0, 0.1945], ["La", "4e", 0, 0, 0.4217], ["Au", "2a", 0, 0, 0]], "relaxed_in": "r²SCAN", "starting_structure": "a calculated one from the Alexandria database"}, "ground_state": {"method": "r²SCAN", "program": "our DFT code", "energy_above_hull_meV_per_atom": 13, "magnetic_order": "ferromagnetic"}, "run_times": {"this_property": ["Our DFT code, r²SCAN single point with Bader charges, 2 runs (5 atoms, 675 k-points, spin-polarised): 91 s to 1.7 min each on 4 vCPUs (Intel Xeon)."]}}